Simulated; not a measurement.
{"fragment": "SiHI2", "formula": "SiHI2", "covered_by": "F*, 8 in the cell, or 5.1 a nm²", "face": "PtSi(011)", "about": "Part of a network of reactions for the thermal atomic layer deposition of PtSi on itself. The slab was cut from the crystal at rev-vdW-DF2's lattice (a = 5.657, b = 3.626, c = 5.967 Å), and is 8.2 Å thick, with its lowest 50% of atoms held and Si outermost. In rev-vdW-DF2 it had the lowest surface energy of 37 endings of 9 low-index faces that aren't polar, each in its smallest cell, at chemical potentials midway between those of the film's equilibria with its two neighbouring solids. In rev-vdW-DF2's tests of this slab with Cl, CO and an adatom, a finer k-mesh than the energies' moved an energy of adsorption by up to 0.02 eV (1.4%), and more held layers by 0.11 eV (9.7%), where the percentages are of those energies' mean size.", "method": "Plane-wave PAW DFT in our DFT code. rev-vdW-DF2 made the structures and vibrations, from starts that learned potentials proposed, and r²SCAN+rVV10, optB88-vdW and RPBE are single points on those structures. optB88-vdW is close kin to rev-vdW-DF2, so their agreement shows little. RPBE has no dispersion, so it binds large fragments too weakly, to the slab and to each other. A star marks what is adsorbed. Energies are electronic, with no zero-point energy unless they say so. PET-MAD ran with D3 dispersion. The slab is Pt48Si48, with its lowest 48 atoms held, in a cell of 1.58 nm² by 25 Å, with a dipole correction. Its k-mesh is 2×2 shifted for structures and 2×2 shifted for energies, which are extrapolated from a Gaussian smearing of 0.2 eV. Each energy had a search for lower electronic states. rev-vdW-DF2's also tested for a magnet, and the other methods have spin only where it found one. In a bond or a structure the slab's atoms are marked (s) and the layer's (l), and z is from the slab's highest atom under the layer alone. Atoms count as bonded within 1.22 times the sum of their covalent radii plus 0.1 Å, and hollows of different stacking aren't told apart. Wavenumbers are with the slab held still, so by the reduced mass the stretch of a bond to one of its atoms is too low, by up to about half where that atom is much the lighter. The layer is held still too, so the stretch of a heavy atom's bond to one of its light atoms can be several times too low. The layer's copies are spectators, and whatever the equation names is added to them. Every structure has that same count, which stay whole on the slab but are arranged anew, and its energy is taken against the layer alone, as its own search arranged it, which needn't be the lowest way. What is added can squeeze the spectators into the rest of a small cell, which can cost more than on a wide face at this coverage. Only a metal atom that is added, bare or in a complex, may bond to spectators, and not if one of its ligands is their like. Any other bond to one counts as another species, and so as another step. Whether such a layer would form, or last at a process's temperature, isn't tested here.", "the_layer_alone_in_rev-vdW-DF2": {"copies_by_their_bonds": {"F to 1 Si": 8}}, "known_errors": ["Against 9 binding energies of H, O and small molecules on Ru, Rh and Ir, derived from measurements, the mean absolute error was 0.33 eV (29% of the mean size) in rev-vdW-DF2, 0.49 (43%) in r²SCAN+rVV10, 0.33 (29%) in optB88-vdW and 0.29 (25%) in RPBE. In rev-vdW-DF2, all of them were too strong. RPBE's error is mostly that of NH₃ and two alkanes, which it binds too weakly or not at all. In rev-vdW-DF2, 7 differences between them of over 0.2 eV (0.61 on average) were 25% off, and 100% had the right sign. So rev-vdW-DF2 missed our pass mark (0.2 eV and 25%, with differences under 50% off and 85% right in sign). Trends between faces are barely tested. No measured case had a halogen, a precursor or a large ligand, or was on Mo or a compound.", "That check is of clean faces. Among spectators only two values were checked, water's binding among O on Ru and CO's barrier to burning among O on Rh (with 0.44 of a layer, against the measured 0.5), and the mean absolute error was 0.18 eV (20% of the mean size) in rev-vdW-DF2, 0.33 (37%) in r²SCAN+rVV10, 0.18 (21%) in optB88-vdW and 0.27 (30%) in RPBE. These are too few for a pass.", "A lower arrangement may exist. A fragment that is no step's reactant has seldom had such a start.", "Of 161 random states and tops on covered faces, a search twice as long from another seed found one lower by over 0.1 eV for 29 (18%), by 1.12 eV at most, and only a higher one for 25. It found one for 1 of the 2 that had none.", "In 14 random cases with no spin in the narrower cells, VASP's r²SCAN+rVV10 gave the saddles' heights over their two ends within 0.008 eV of this program's on average (1.0% of their mean size), and 0.04 eV at worst."], "search": "The learned potential PET-MAD relaxed 64 starts, and then 32 changes to the lowest. Some were set aside, as one of the slab's atoms left its site (24 starts); it bonded to a spectator (10 starts); it broke up (3 starts). Another learned potential relaxed the lowest again. DFT relaxed 4 of the proposed structures.", "reaction": "2 HI(g) + SiH4(g) → SiHI2* + 2.5 H2(g)", "its_energy_eV": {"covered": {"rev-vdW-DF2": -1.92, "r²SCAN+rVV10": -2.09, "optB88-vdW": -2.02, "RPBE": -0.43, "range": "1.66 eV, 103% of their mean size (0.17 eV without RPBE)", "signs": "agree"}, "clean": {"rev-vdW-DF2": -2.64, "r²SCAN+rVV10": -2.86, "optB88-vdW": -2.72, "RPBE": -1.85}}, "rise_from_the_clean_face_eV": {"rev-vdW-DF2": 0.73, "r²SCAN+rVV10": 0.77, "optB88-vdW": 0.7, "RPBE": 1.43, "range": "0.73 eV, 80% of their mean size (0.07 eV without RPBE)", "signs": "agree"}, "in_rev-vdW-DF2": {"bonded": "Si to 1 Pt", "bonded_on_the_clean_face": "Si to 1 Si", "bonds_to_the_slab_Å": {"Si2–Pt(s)": [2.43]}, "own_bonds_Å": {"I1–Si2": 2.54, "Si2–H3": 1.49, "Si2–I4": 2.47}, "bader_charge_e": 0.39, "bader_charges_e": {"I1": -0.33, "Si2": 1.72, "H3": -0.59, "I4": -0.41}, "work_function_eV": {"the_layer_alone": 6.17, "with_it": 5.92}, "wavenumbers_cm-1": "26 45 47 62 69 102 229 317 371 678 742 2177", "to_the_nearest_spectators_Å": ["Si2–F(l) 3.08", "I1–F(l) 3.14", "Si2–F(l) 3.17"], "structure_Å": "I1 0.00 0.00 2.27; Si2 0.58 2.42 1.79; H3 -0.39 3.08 2.71; I4 2.76 2.97 2.80; Pt(s) 0.26 2.97 -0.55; F(l) 0.55 5.50 1.69; F(l) 3.05 -0.31 1.59; F(l) -2.55 2.86 1.51"}, "run_times": ["a search for a fragment's layers with the learned potential PET-MAD (120 atoms): 4,439 s on 16 vCPUs (AMD EPYC).", "anneals by molecular dynamics, and relaxations with a learned potential, and not DFT (104 atoms): 102 s on one shared H100.", "relaxations with a learned potential, and not DFT, 2 runs (104 to 108 atoms): 1 s each on one shared H100.", "rev-vdW-DF2 relaxation of a slab in our DFT code, 7 runs (104 to 108 atoms): 76 to 249 s each on 16 vCPUs (AMD EPYC, Intel Xeon).", "rev-vdW-DF2 single point on a slab in our DFT code, with a search for lower electronic states, 4 runs (104 to 108 atoms): 52 to 524 s each on 16 vCPUs (AMD EPYC, Intel Xeon).", "a search for a fragment's poses with the learned potential PET-MAD (100 atoms): 682 s on 16 vCPUs (AMD EPYC).", "a search for a fragment's poses among spectators with the learned potential PET-MAD (108 atoms): 450 s on 16 vCPUs (Intel Xeon).", "r²SCAN+rVV10 single point on a slab in our DFT code, with a search for lower electronic states, 2 runs (104 to 108 atoms): 228 to 469 s each on 16 vCPUs (AMD EPYC, Intel Xeon).", "optB88-vdW single point on a slab in our DFT code, with a search for lower electronic states, 2 runs (104 to 108 atoms): 65 to 68 s each on 16 vCPUs (AMD EPYC, Intel Xeon).", "RPBE single point on a slab in our DFT code, with a search for lower electronic states, 2 runs (104 to 108 atoms): 36 to 44 s each on 16 vCPUs (AMD EPYC).", "rev-vdW-DF2 force constants of an adsorbate by finite differences in our DFT code (108 atoms): 425 s on 16 vCPUs (AMD EPYC)."]}